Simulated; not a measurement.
{"formula": "CrRh2", "space_group": "P6_3/mmc", "property": "magnetic ground state among collinear orders", "method": {"name": "r²SCAN", "program": "dft", "known_error": "On metals of V to Ni other than oxides and halides in our tests, it told rightly whether a magnet has a net moment or is an antiferromagnet in 82 of 96, made strong magnets' net moments 14% too large on average, and gave moments to 13 of 22 that have no magnetic order. Its competing phases and elements may have used any of our builds. Put on one zero, their energies agreed within 0.13 meV per atom in nine of ten, but about one magnetic run in fifty ended in another state."}, "notes": ["The moments are spins alone, and a site's is that within a sphere whose radius is about 0.4 of its atom's shortest bond.", "r²SCAN puts the magnetic metals Cr, Fe and Co too low in energy beside many of their compounds, so one that has been made can seem unstable, most of all where that element is among its competing phases.", "Plain r²SCAN's moments in the antiferromagnetic metals that we tested were about right where the measured ones are large, but 1 to 2 μB too high where those are about 2 μB or less. Plain r²SCAN also gives moments, small or large, to many metals that have no magnetic order."], "caution": "Some of these results are doubtful; see the notes after them.", "structure": {"cell": {"a": 2.697, "c": 12.861}, "sites": [["Cr", "2b", 0, 0, 0.25], ["Rh", "4f", "1/3", "2/3", 0.0912]], "relaxed_in": "r²SCAN", "starting_structure": "a calculated one from the Alexandria database"}, "values": {"magnetic_order": "antiferromagnetic", "kind_of_order_is_decided_in_this_method": true, "net_moment_μB_per_formula_unit": 0.0, "site_moments_μB": {"Cr": [2.45, -2.45], "Rh": [0.09, -0.09]}, "list_of_orders": [{"order": "the ground state's order (spins opposed in 2/3 of the Cr–Cr pairs at 2.70 Å, 2/3 at 4.67 Å and all at 6.43 Å)", "energy_meV_per_magnetic_atom": -293}, {"order": "spins opposed in 2/3 of the Cr–Cr pairs at 2.70 Å, 2/3 at 4.67 Å and half at 6.43 Å", "energy_meV_per_magnetic_atom": -254}, {"order": "spins opposed in 2/3 of the Cr–Cr pairs at 2.70 Å, 1/3 at 4.67 Å and all at 6.43 Å", "energy_meV_per_magnetic_atom": -240}, {"order": "spins opposed in 2/3 of the Cr–Cr pairs at 2.70 Å, 2/3 at 4.67 Å and none at 6.43 Å", "energy_meV_per_magnetic_atom": -225}, {"order": "no moments", "energy_meV_per_magnetic_atom": 0}]}, "ground_state": {"method": "r²SCAN", "program": "dft", "energy_above_hull_meV_per_atom": 66}, "notes_on_the_results": {"notes": ["By their coarse meshes of k-points, the list's energies can be several meV off.", "Another structure of this formula, one from Alexandria in space group Pnma, lies 14 meV per atom below the crystal.", "Spins are opposed in 2/3 of the Cr–Cr pairs at 2.70 Å. The spins form alternating (102) layers, 2.2 Å apart.", "This is the lowest state found from 21 collinear starts. The list's distances and energies, per Cr, are from rougher runs with fewer k-points, on one structure close to the final one. With the two compared states relaxed and with the full k-points, this state lies 371 meV per Cr below parallel spins.", "In its magnetic order, a distortion strains the crystal by up to 0.6% and shifts atoms by up to 0.02 Å, which is averaged out in the structure that is given."]}}